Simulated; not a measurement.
{"formula": "CuGaTeSe", "space_group": "Cc", "property": "point defect", "of": {"defect": "F on Se's site"}, "method": {"name": "r²SCAN+rVV10 supercell at one k-point, searched from several starting structures in PBEsol, corrected for its size, and set against HSE06's band edges", "program": "VASP 6.6.1, with our DFT code for the band edges and the permittivity, and pydefect 0.10.1 for the correction"}, "notes": ["Charges from +1 to −1 were calculated, in a supercell of 48 atoms whose images lie 10.8 Å apart. There, at one mean-value k-point, away from Γ, VASP relaxed eleven defect structures with PBEsol, and then, with r²SCAN+rVV10, the best at each charge that the defect held. A relaxation stops, often at its first step in the second functional, once it is predicted to gain under 4 meV more in the first or 8 meV in the second, and that gain is counted. One that runs out of steps may have up to 50 meV left. The size correction (after Kumagai and Oba) uses a static permittivity of 12.4 to 13.5 by axis.", "F₂ is taken as no richer than at 1000 K and 1 bar, and all else is at 0 K.", "Only the nearest neighbours are listed, so longer bonds may be left out.", "The remaining notes are on the crystal's structure and ground state.", "r²SCAN+rVV10 puts Cu's and Ag's filled d levels too high, so such a compound's gap is typically 0.6 to 1.1 eV too narrow, and can close."], "values": {"host_band_gap_eV": 1.36, "stable_charges": [1, -1], "transition_levels": [{"charges": "+1/-1", "above_valence_band_eV": 0.59, "below_conduction_band_eV": 0.77}], "formation_energy_with_fermi_level_at_valence_band_top_eV": {"+1": 1.41, "-1": 2.6}, "formation_energy_with_fermi_level_in_mid_gap_eV": 1.92, "growth_for_these_energies": {"favours_the_defect": "most", "chemical_potentials_from_elements_at_0_K_eV": {"F": -3.77, "Se": -0.89}, "in_equilibrium_with": ["the phases into which the crystal would decompose, in its place", "solid CuGaSe₂ from the Materials Project", "solid Cu₅Ga (structure by analogy)", "solid GaF₃ from the Materials Project", "solid GaSe from the Materials Project"]}}, "structure": {"cell": {"a": 8.189, "b": 8.187, "c": 7.026, "beta": 125.01}, "sites": [["Cu", "4a", 0, 0.138, 0], ["Ga", "4a", 0.0242, 0.3854, 0.4995], ["Te", "4a", 0.1337, 0.1195, 0.7503], ["Se", "4a", 0.1417, 0.3725, 0.2492]], "relaxed_in": "r²SCAN+rVV10", "starting_structure": "a calculated one from the Open Quantum Materials Database"}, "ground_state": {"method": "r²SCAN+rVV10", "program": "our DFT code", "energy_above_hull_meV_per_atom": 14, "magnetic_order": "none"}, "notes_on_the_results": {"notes": ["Aligned by the mean electrostatic potential, HSE06's valence-band top lies 0.47 eV below r²SCAN+rVV10's, and its conduction-band bottom 0.22 eV above r²SCAN+rVV10's, whose gap is 0.67 eV with the supercell's settings. These values leave out spin–orbit coupling, which narrows the ground state's gap by 0.08 eV. Unless it is said below, a deep level stays put while those edges move, so its depth changes by that edge's shift.", "The level (+1/−1) takes more than one electron at once (negative U), and there the charge 0 lies 0.56 eV higher by a hydrogen-like estimate.", "At a charge of +1, it has 2 Ga at 1.99 to 2.02 Å, where Se had 2 Cu at 2.40 Å and 2 Ga at 2.45 Å (of which 2 Cu are now 3.53 to 3.65 Å away), and lies 0.9 Å off the site. At a charge of −1, it has 1 Ga at 1.87 Å and 1 Cu at 2.27 Å, where Se had 2 Cu at 2.40 Å and 2 Ga at 2.45 Å (of which 1 Cu is now 3.24 Å away and 1 Ga is now 2.66 Å away), and lies 1.1 Å off the site, and one Ga atom has moved 1.1 Å towards the defect's site.", "These energies put the crystal 14 meV per atom above its competing phases of other formulas, which is within the functional's error, so it is taken as level with them, which narrows the chemical potentials' range or fixes them."], "on_the_method": {"known_error": "Twenty donors' levels were 0.15 eV from measured ones on average, but the seven deeper than 0.1 eV were 0.4 off and the worst 1.4; formation energies were 0.5 eV off for Schottky and Frenkel pairs, nearly all in halides, and a like calculation of neutral oxygen vacancies was 0.8 eV off."}}, "run_times": {"this_property": ["Our DFT code, r²SCAN single point, 2 runs (8 atoms): 7 s (60 k-points) and 16 s (200 k-points) on 4 vCPUs (AMD EPYC).", "Our DFT code, r²SCAN single point with band energies (8 atoms, 128 k-points, bands at 172 k-points): 19 s on 16 vCPUs (AMD EPYC).", "Our DFT code, r²SCAN single point with band energies (8 atoms, 128 k-points, bands at 5 k-points): 12 s on 4 vCPUs (AMD EPYC).", "Our DFT code, HSE06 single point with band energies (8 atoms, 75 k-points, bands at 2 k-points): 2.0 min on 16 vCPUs (AMD EPYC).", "Our DFT code, r²SCAN single point with band energies (8 atoms, 100 k-points, bands at 4 k-points): 14 s on 4 vCPUs (AMD EPYC).", "Our DFT code, r²SCAN DFPT Γ-point phonons, permittivity and Born charges with their ground state (8 atoms, 200 k-points, further k-points of its own for the field's response): 4.8 min on 16 vCPUs (AMD EPYC).", "pydefect, finite-size charge corrections, 10 runs: 2 to 3 s each on 4 vCPUs (AMD EPYC), summing to 26 s.", "Its runs, timed or not, include those on the perfect crystal, and any on an element, but not those behind its hull of competing phases."]}}